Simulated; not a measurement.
{"formula": "Ba2(CN2)ICl", "space_group": "Cm", "property": "electric field gradients and quadrupole couplings", "method": {"name": "r²SCAN+rVV10", "program": "dft", "known_error": "In our tests on 74 crystals, 83 quadrupole couplings of various elements lay typically 10% from the measured ones, and within 25% four times in five, though small ones can be far off."}, "notes": ["The gradients are for atoms at rest. Vzz is the tensor's principal value of largest size. A coupling is the size of eQVzz/h, for the isotope's tabulated quadrupole moment Q (Stone, IAEA, INDC(NDS)-0833, 2021). A site's number counts its element's sites in the structure's order.", "Spin–orbit coupling is left out, which can move the gradients at and beside I. In our tests it moved some heavy elements' by next to nothing, and Bi's in Bi₂Se₃ by over half.", "The remaining notes are on the crystal's structure and ground state.", "The gap in r²SCAN+rVV10 is typically 20 to 30% too narrow, by our tests."], "caution": "Some of these results are doubtful; see the notes after them.", "values": {"sites": {"Ba1": {"Vzz_1e21_V_per_m2": -8.43, "asymmetry": 0.97, "isotope": "137Ba", "quadrupole_coupling_size_MHz": 48.1, "highest_NQR_line_MHz": 27.5}, "Ba2": {"Vzz_1e21_V_per_m2": 5.44, "asymmetry": 0.03, "isotope": "137Ba", "quadrupole_coupling_size_MHz": 31.0, "highest_NQR_line_MHz": 15.5}, "C": {"Vzz_1e21_V_per_m2": -4.07, "asymmetry": 0.03}, "N1": {"Vzz_1e21_V_per_m2": 1.46, "asymmetry": 0.08, "isotope": "14N", "quadrupole_coupling_size_MHz": 0.72, "highest_NQR_line_MHz": 0.554}, "N2": {"Vzz_1e21_V_per_m2": 0.9, "asymmetry": 0.68, "isotope": "14N", "quadrupole_coupling_size_MHz": 0.445, "highest_NQR_line_MHz": 0.41}, "I": {"Vzz_1e21_V_per_m2": 3.31, "asymmetry": 0.66, "isotope": "127I", "quadrupole_coupling_size_MHz": 55.1, "highest_NQR_line_MHz": 15.4}, "Cl": {"Vzz_1e21_V_per_m2": -1.32, "asymmetry": 0.9, "Vzz_axis": "along c", "isotope": "35Cl", "quadrupole_coupling_size_MHz": 2.61, "highest_NQR_line_MHz": 1.47}}}, "structure": {"cell": {"a": 10.032, "b": 4.619, "c": 8.652, "beta": 95.56}, "sites": [["Ba", "2a", 0, 0, 0], ["Ba", "2a", 0.3596, 0, 0.6082], ["C", "2a", 0.6756, 0, 0.8165], ["N", "2a", 0.5617, 0, 0.8588], ["N", "2a", 0.7894, 0, 0.7748], ["I", "2a", 0.3173, 0, 0.1973], ["Cl", "2a", 0.051, 0, 0.5297]], "relaxed_in": "r²SCAN+rVV10", "starting_structure": "a calculated one from the Open Quantum Materials Database"}, "ground_state": {"method": "r²SCAN+rVV10", "program": "dft", "energy_above_hull_meV_per_atom": 45, "magnetic_order": "none"}, "notes_on_the_results": {"notes": ["By Löwdin's projections, Cl's p orbital along the axis of Vzz holds 1.88 electrons, and the two across it 1.83 each on average. These counts move charge from anions to cations, so they compare only between sites with like neighbours, and to about 0.03 electron. In our tests an imbalance of under 0.2 electron followed the gradient poorly.", "Where the asymmetry is near 1, Vzz's sign and axis say little.", "The remaining notes are on the crystal's structure and ground state.", "The crystal's relaxation moved far from the starting structure."]}, "run_times": {"this_property": ["r²SCAN+rVV10 single point with electric field gradients (7 atoms, 200 k-points): 46 s on 4 vCPUs (Intel Xeon).", "r²SCAN+rVV10 single point (7 atoms, 200 k-points): 53 s on 4 vCPUs (Intel Xeon).", "Together these used 6.6 vCPU-minutes."]}}